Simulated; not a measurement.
{"series": "the vacancy at site 212 in a stack of Al₂O₃ on GaN(0001), and in stacks of the same bonding, by the channel's share of Al", "what_changes": "the channel's share of Al", "about": "These values are gathered from the members' own records, and the series may have further members that aren't given here. A pair of members is compared in the methods that have both. The methods disagree on it if two put it in opposite orders, each by more than any stated margin, and it's otherwise too close to tell if one is within that margin. Signs are counted likewise. A percentage is null where the mean size is within the margin. Agreement between methods doesn't show that they're right.", "quantities": [{"quantity": "the level +2/+1, in eV over the valence edge that each member names", "methods_and_checks": [{"for": ["0%: a vacancy of O, 3.1 Å into the amorphous Al₂O₃ from interface 1, the Ga face, (0001), of GaN under Al₂O₃ (at O212, which was bonded to three Al), from the valence edge of GaN"], "about": "Plane-wave PAW DFT, with waves that fade out about a cutoff of 510 eV and end at 561, the one k-point (¼, ¼, ¼) and 0.01 eV of Gaussian smearing. The meta-GGA r²SCAN and the screened hybrid HSE06 each relaxed all the atoms, at a fixed lattice. Each cell is a periodic stack of 200 to 350 atoms or so, and a charge's images are corrected for in a model of layered dielectrics. Each charge has the lowest form that a search found near that site with the charge kept at the defect. Where a level lies outside the stack's gap, one of its charges is only metastable, and may lie several eV over a form that gives its carrier to the bands. A layer's band edges are calculated apart, in the same functional on a k-mesh, and lined up by the potential at its inner atoms. They are the bulk material's, and lack a thin layer's confinement, though a monolayer's are those of the lone sheet. A crystal's have r²SCAN's shift from spin–orbit coupling, which nothing else has, and a glass's lie in the tails of its bands. Against 10 measured levels of dangling bonds at Si and SiC under SiO₂, HSE06 was 0.58 eV off on average (28% of the gap). That failed our check, as it did no better between like cases than predicting no change. On Si its +1/0 levels were on average 0.31 eV too low (28%), and its 0/−1 levels 0.13 eV too high (12%). On SiC those of a C adatom over a second-layer C, which may not be the measured centre, were 2.01 eV too high (62%). On the hollow site, which was tried afterwards, its +1/0 level was 0.43 eV too low (13%), and its 0/−1 level 0.92 eV too high (28%). Against 46 measured levels of main-group defects in bulk crystals, placed in the middle of such stacks' channels, HSE06 gave a value for 43, and was 0.13 eV off on average (7% of the gap). That missed our marks, but beat predicting no change between like cases. Against 24 measured levels of transition metals placed likewise, HSE06 was 0.18 eV off on average (13% of the gap). That passed our check. Against 9 measured levels in insulators, which are less surely assigned, HSE06 gave a value for 7, and was 0.54 eV off on average (8% of the insulator's calculated gap), mostly too low. That missed our marks, but beat predicting no change between like cases. Against 36 measured valence offsets at insulators, HSE06 was 0.73 eV off on average (36% of their size), mostly too low. That missed our marks, but beat predicting no change between like cases. HSE06's isotropic hyperfine couplings were a median of 22% from 9 measured ones. That missed our marks, but beat predicting no change between like cases. On Al₂O₃ on GaN(0001): The disorder of so small a cell leaves a built-in field of about 0.9 V/nm in the film, in HSE06, which shifts its levels with depth. The Al₂O₃ has partly ordered, following the crystal, with its O in five planes, so it is no true glass, though its band edges are taken as the glass's. No vacancy was annealed. An ionic glass can close up around an ionised one, so charge +2 may reach lower forms, which would raise its levels. In two bulk cells of amorphous IGZO, anneals gained 0.5 to 0.9 eV, though much of that may have been the glass's own ageing."}, {"for": ["25%: a vacancy of O, 3.1 Å into the amorphous Al₂O₃ from interface 1, the Ga face, (0001), of Al₀.₂₅Ga₀.₇₅N under Al₂O₃ (at O212, which was bonded to three Al), from the valence edge of Al₀.₂₅Ga₀.₇₅N"], "about": "Plane-wave PAW DFT, with waves that fade out about a cutoff of 510 eV and end at 561, the one k-point (¼, ¼, ¼) and 0.01 eV of Gaussian smearing. The meta-GGA r²SCAN and the screened hybrid HSE06 each relaxed all the atoms, at a fixed lattice. Each cell is a periodic stack of 200 to 350 atoms or so, and a charge's images are corrected for in a model of layered dielectrics. Each charge has the lowest form that a search found near that site with the charge kept at the defect. Where a level lies outside the stack's gap, one of its charges is only metastable, and may lie several eV over a form that gives its carrier to the bands. A layer's band edges are calculated apart, in the same functional on a k-mesh, and lined up by the potential at its inner atoms. They are the bulk material's, and lack a thin layer's confinement, though a monolayer's are those of the lone sheet. A crystal's have r²SCAN's shift from spin–orbit coupling, which nothing else has, and a glass's lie in the tails of its bands. Against 10 measured levels of dangling bonds at Si and SiC under SiO₂, HSE06 was 0.58 eV off on average (28% of the gap). That failed our check, as it did no better between like cases than predicting no change. On Si its +1/0 levels were on average 0.31 eV too low (28%), and its 0/−1 levels 0.13 eV too high (12%). On SiC those of a C adatom over a second-layer C, which may not be the measured centre, were 2.01 eV too high (62%). On the hollow site, which was tried afterwards, its +1/0 level was 0.43 eV too low (13%), and its 0/−1 level 0.92 eV too high (28%). Against 46 measured levels of main-group defects in bulk crystals, placed in the middle of such stacks' channels, HSE06 gave a value for 43, and was 0.13 eV off on average (7% of the gap). That missed our marks, but beat predicting no change between like cases. Against 24 measured levels of transition metals placed likewise, HSE06 was 0.18 eV off on average (13% of the gap). That passed our check. Against 9 measured levels in insulators, which are less surely assigned, HSE06 gave a value for 7, and was 0.54 eV off on average (8% of the insulator's calculated gap), mostly too low. That missed our marks, but beat predicting no change between like cases. Against 36 measured valence offsets at insulators, HSE06 was 0.73 eV off on average (36% of their size), mostly too low. That missed our marks, but beat predicting no change between like cases. HSE06's isotropic hyperfine couplings were a median of 22% from 9 measured ones. That missed our marks, but beat predicting no change between like cases. On Al₂O₃ on Al₀.₂₅Ga₀.₇₅N(0001): The disorder of so small a cell leaves a built-in field of about 0.6 V/nm in the film, in HSE06, which shifts its levels with depth. The Al₂O₃ has partly ordered, following the crystal, with its O in five planes, so it is no true glass, though its band edges are taken as the glass's. No vacancy was annealed. An ionic glass can close up around an ionised one, so charge +2 may reach lower forms, which would raise its levels. In two bulk cells of amorphous IGZO, anneals gained 0.5 to 0.9 eV, though much of that may have been the glass's own ageing."}], "members": [{"member": "0%: a vacancy of O, 3.1 Å into the amorphous Al₂O₃ from interface 1, the Ga face, (0001), of GaN under Al₂O₃ (at O212, which was bonded to three Al), from the valence edge of GaN", "note": "In HSE06 these two charges are never the lowest together. A cell of twice the area moves HSE06's energy of charge +2 by +0.21 eV, so the values aren't converged to better than that. ", "HSE06": 2.77, "HISS": 3.21, "TASK": 2.72, "r²SCAN": 2.2}, {"member": "25%: a vacancy of O, 3.1 Å into the amorphous Al₂O₃ from interface 1, the Ga face, (0001), of Al₀.₂₅Ga₀.₇₅N under Al₂O₃ (at O212, which was bonded to three Al), from the valence edge of Al₀.₂₅Ga₀.₇₅N", "note": "In HSE06 these two charges are never the lowest together. A cell of twice the area moves HSE06's energy of charge +2 by +0.19 eV, so the values aren't converged to better than that.", "HSE06": 3.39, "HISS": 3.84, "TASK": 3.34, "r²SCAN": 2.8}], "agreement": {"margin": 0.05, "HISS against HSE06": {"on_each_member's_sign": {"agree": 2, "disagree": 0}, "on_each_pair's_order": {"agree": 1, "disagree": 0}, "mean_difference": 0.445, "mean_absolute_difference_as_percent_of_the_mean_size": 14.4, "mean_absolute_difference_in_changes_between_members_as_percent_of_their_mean_size": 1.6}, "TASK against HSE06": {"on_each_member's_sign": {"agree": 2, "disagree": 0}, "on_each_pair's_order": {"agree": 1, "disagree": 0}, "mean_difference": -0.05, "mean_absolute_difference_as_percent_of_the_mean_size": 1.6, "mean_absolute_difference_in_changes_between_members_as_percent_of_their_mean_size": 0.0}, "r²SCAN against HSE06": {"on_each_member's_sign": {"agree": 2, "disagree": 0}, "on_each_pair's_order": {"agree": 1, "disagree": 0}, "mean_difference": -0.58, "mean_absolute_difference_as_percent_of_the_mean_size": 18.8, "mean_absolute_difference_in_changes_between_members_as_percent_of_their_mean_size": 3.2}}}, {"quantity": "the level +2/0, in eV over the valence edge that each member names", "methods_and_checks": [{"for": ["0%: a vacancy of O, 3.1 Å into the amorphous Al₂O₃ from interface 1, the Ga face, (0001), of GaN under Al₂O₃ (at O212, which was bonded to three Al), from the valence edge of GaN"], "about": "Plane-wave PAW DFT, with waves that fade out about a cutoff of 510 eV and end at 561, the one k-point (¼, ¼, ¼) and 0.01 eV of Gaussian smearing. The meta-GGA r²SCAN and the screened hybrid HSE06 each relaxed all the atoms, at a fixed lattice. Each cell is a periodic stack of 200 to 350 atoms or so, and a charge's images are corrected for in a model of layered dielectrics. Each charge has the lowest form that a search found near that site with the charge kept at the defect. Where a level lies outside the stack's gap, one of its charges is only metastable, and may lie several eV over a form that gives its carrier to the bands. A layer's band edges are calculated apart, in the same functional on a k-mesh, and lined up by the potential at its inner atoms. They are the bulk material's, and lack a thin layer's confinement, though a monolayer's are those of the lone sheet. A crystal's have r²SCAN's shift from spin–orbit coupling, which nothing else has, and a glass's lie in the tails of its bands. Against 10 measured levels of dangling bonds at Si and SiC under SiO₂, HSE06 was 0.58 eV off on average (28% of the gap). That failed our check, as it did no better between like cases than predicting no change. On Si its +1/0 levels were on average 0.31 eV too low (28%), and its 0/−1 levels 0.13 eV too high (12%). On SiC those of a C adatom over a second-layer C, which may not be the measured centre, were 2.01 eV too high (62%). On the hollow site, which was tried afterwards, its +1/0 level was 0.43 eV too low (13%), and its 0/−1 level 0.92 eV too high (28%). Against 46 measured levels of main-group defects in bulk crystals, placed in the middle of such stacks' channels, HSE06 gave a value for 43, and was 0.13 eV off on average (7% of the gap). That missed our marks, but beat predicting no change between like cases. Against 24 measured levels of transition metals placed likewise, HSE06 was 0.18 eV off on average (13% of the gap). That passed our check. Against 9 measured levels in insulators, which are less surely assigned, HSE06 gave a value for 7, and was 0.54 eV off on average (8% of the insulator's calculated gap), mostly too low. That missed our marks, but beat predicting no change between like cases. Against 36 measured valence offsets at insulators, HSE06 was 0.73 eV off on average (36% of their size), mostly too low. That missed our marks, but beat predicting no change between like cases. HSE06's isotropic hyperfine couplings were a median of 22% from 9 measured ones. That missed our marks, but beat predicting no change between like cases. On Al₂O₃ on GaN(0001): The disorder of so small a cell leaves a built-in field of about 0.9 V/nm in the film, in HSE06, which shifts its levels with depth. The Al₂O₃ has partly ordered, following the crystal, with its O in five planes, so it is no true glass, though its band edges are taken as the glass's. No vacancy was annealed. An ionic glass can close up around an ionised one, so charge +2 may reach lower forms, which would raise its levels. In two bulk cells of amorphous IGZO, anneals gained 0.5 to 0.9 eV, though much of that may have been the glass's own ageing."}, {"for": ["25%: a vacancy of O, 3.1 Å into the amorphous Al₂O₃ from interface 1, the Ga face, (0001), of Al₀.₂₅Ga₀.₇₅N under Al₂O₃ (at O212, which was bonded to three Al), from the valence edge of Al₀.₂₅Ga₀.₇₅N"], "about": "Plane-wave PAW DFT, with waves that fade out about a cutoff of 510 eV and end at 561, the one k-point (¼, ¼, ¼) and 0.01 eV of Gaussian smearing. The meta-GGA r²SCAN and the screened hybrid HSE06 each relaxed all the atoms, at a fixed lattice. Each cell is a periodic stack of 200 to 350 atoms or so, and a charge's images are corrected for in a model of layered dielectrics. Each charge has the lowest form that a search found near that site with the charge kept at the defect. Where a level lies outside the stack's gap, one of its charges is only metastable, and may lie several eV over a form that gives its carrier to the bands. A layer's band edges are calculated apart, in the same functional on a k-mesh, and lined up by the potential at its inner atoms. They are the bulk material's, and lack a thin layer's confinement, though a monolayer's are those of the lone sheet. A crystal's have r²SCAN's shift from spin–orbit coupling, which nothing else has, and a glass's lie in the tails of its bands. Against 10 measured levels of dangling bonds at Si and SiC under SiO₂, HSE06 was 0.58 eV off on average (28% of the gap). That failed our check, as it did no better between like cases than predicting no change. On Si its +1/0 levels were on average 0.31 eV too low (28%), and its 0/−1 levels 0.13 eV too high (12%). On SiC those of a C adatom over a second-layer C, which may not be the measured centre, were 2.01 eV too high (62%). On the hollow site, which was tried afterwards, its +1/0 level was 0.43 eV too low (13%), and its 0/−1 level 0.92 eV too high (28%). Against 46 measured levels of main-group defects in bulk crystals, placed in the middle of such stacks' channels, HSE06 gave a value for 43, and was 0.13 eV off on average (7% of the gap). That missed our marks, but beat predicting no change between like cases. Against 24 measured levels of transition metals placed likewise, HSE06 was 0.18 eV off on average (13% of the gap). That passed our check. Against 9 measured levels in insulators, which are less surely assigned, HSE06 gave a value for 7, and was 0.54 eV off on average (8% of the insulator's calculated gap), mostly too low. That missed our marks, but beat predicting no change between like cases. Against 36 measured valence offsets at insulators, HSE06 was 0.73 eV off on average (36% of their size), mostly too low. That missed our marks, but beat predicting no change between like cases. HSE06's isotropic hyperfine couplings were a median of 22% from 9 measured ones. That missed our marks, but beat predicting no change between like cases. On Al₂O₃ on Al₀.₂₅Ga₀.₇₅N(0001): The disorder of so small a cell leaves a built-in field of about 0.6 V/nm in the film, in HSE06, which shifts its levels with depth. The Al₂O₃ has partly ordered, following the crystal, with its O in five planes, so it is no true glass, though its band edges are taken as the glass's. No vacancy was annealed. An ionic glass can close up around an ionised one, so charge +2 may reach lower forms, which would raise its levels. In two bulk cells of amorphous IGZO, anneals gained 0.5 to 0.9 eV, though much of that may have been the glass's own ageing."}], "members": [{"member": "0%: a vacancy of O, 3.1 Å into the amorphous Al₂O₃ from interface 1, the Ga face, (0001), of GaN under Al₂O₃ (at O212, which was bonded to three Al), from the valence edge of GaN", "note": "A cell of twice the area moves HSE06's energy of charge +2 by +0.21 eV, so the values aren't converged to better than that. ", "HSE06": 2.6, "HISS": 3.11, "TASK": 2.45, "r²SCAN": 2.07}, {"member": "25%: a vacancy of O, 3.1 Å into the amorphous Al₂O₃ from interface 1, the Ga face, (0001), of Al₀.₂₅Ga₀.₇₅N under Al₂O₃ (at O212, which was bonded to three Al), from the valence edge of Al₀.₂₅Ga₀.₇₅N", "note": "A cell of twice the area moves HSE06's energy of charge +2 by +0.19 eV, so the values aren't converged to better than that.", "HSE06": 3.01, "HISS": 3.54, "TASK": 2.86, "r²SCAN": 2.47}], "agreement": {"margin": 0.05, "HISS against HSE06": {"on_each_member's_sign": {"agree": 2, "disagree": 0}, "on_each_pair's_order": {"agree": 1, "disagree": 0}, "mean_difference": 0.52, "mean_absolute_difference_as_percent_of_the_mean_size": 18.5, "mean_absolute_difference_in_changes_between_members_as_percent_of_their_mean_size": 4.9}, "TASK against HSE06": {"on_each_member's_sign": {"agree": 2, "disagree": 0}, "on_each_pair's_order": {"agree": 1, "disagree": 0}, "mean_difference": -0.15, "mean_absolute_difference_as_percent_of_the_mean_size": 5.3, "mean_absolute_difference_in_changes_between_members_as_percent_of_their_mean_size": 0.0}, "r²SCAN against HSE06": {"on_each_member's_sign": {"agree": 2, "disagree": 0}, "on_each_pair's_order": {"agree": 1, "disagree": 0}, "mean_difference": -0.535, "mean_absolute_difference_as_percent_of_the_mean_size": 19.1, "mean_absolute_difference_in_changes_between_members_as_percent_of_their_mean_size": 2.4}}}, {"quantity": "the level +1/0, in eV over the valence edge that each member names", "methods_and_checks": [{"for": ["0%: a vacancy of O, 3.1 Å into the amorphous Al₂O₃ from interface 1, the Ga face, (0001), of GaN under Al₂O₃ (at O212, which was bonded to three Al), from the valence edge of GaN"], "about": "Plane-wave PAW DFT, with waves that fade out about a cutoff of 510 eV and end at 561, the one k-point (¼, ¼, ¼) and 0.01 eV of Gaussian smearing. The meta-GGA r²SCAN and the screened hybrid HSE06 each relaxed all the atoms, at a fixed lattice. Each cell is a periodic stack of 200 to 350 atoms or so, and a charge's images are corrected for in a model of layered dielectrics. Each charge has the lowest form that a search found near that site with the charge kept at the defect. Where a level lies outside the stack's gap, one of its charges is only metastable, and may lie several eV over a form that gives its carrier to the bands. A layer's band edges are calculated apart, in the same functional on a k-mesh, and lined up by the potential at its inner atoms. They are the bulk material's, and lack a thin layer's confinement, though a monolayer's are those of the lone sheet. A crystal's have r²SCAN's shift from spin–orbit coupling, which nothing else has, and a glass's lie in the tails of its bands. Against 10 measured levels of dangling bonds at Si and SiC under SiO₂, HSE06 was 0.58 eV off on average (28% of the gap). That failed our check, as it did no better between like cases than predicting no change. On Si its +1/0 levels were on average 0.31 eV too low (28%), and its 0/−1 levels 0.13 eV too high (12%). On SiC those of a C adatom over a second-layer C, which may not be the measured centre, were 2.01 eV too high (62%). On the hollow site, which was tried afterwards, its +1/0 level was 0.43 eV too low (13%), and its 0/−1 level 0.92 eV too high (28%). Against 46 measured levels of main-group defects in bulk crystals, placed in the middle of such stacks' channels, HSE06 gave a value for 43, and was 0.13 eV off on average (7% of the gap). That missed our marks, but beat predicting no change between like cases. Against 24 measured levels of transition metals placed likewise, HSE06 was 0.18 eV off on average (13% of the gap). That passed our check. Against 9 measured levels in insulators, which are less surely assigned, HSE06 gave a value for 7, and was 0.54 eV off on average (8% of the insulator's calculated gap), mostly too low. That missed our marks, but beat predicting no change between like cases. Against 36 measured valence offsets at insulators, HSE06 was 0.73 eV off on average (36% of their size), mostly too low. That missed our marks, but beat predicting no change between like cases. HSE06's isotropic hyperfine couplings were a median of 22% from 9 measured ones. That missed our marks, but beat predicting no change between like cases. On Al₂O₃ on GaN(0001): The disorder of so small a cell leaves a built-in field of about 0.9 V/nm in the film, in HSE06, which shifts its levels with depth. The Al₂O₃ has partly ordered, following the crystal, with its O in five planes, so it is no true glass, though its band edges are taken as the glass's. No vacancy was annealed. An ionic glass can close up around an ionised one, so charge +2 may reach lower forms, which would raise its levels. In two bulk cells of amorphous IGZO, anneals gained 0.5 to 0.9 eV, though much of that may have been the glass's own ageing."}, {"for": ["25%: a vacancy of O, 3.1 Å into the amorphous Al₂O₃ from interface 1, the Ga face, (0001), of Al₀.₂₅Ga₀.₇₅N under Al₂O₃ (at O212, which was bonded to three Al), from the valence edge of Al₀.₂₅Ga₀.₇₅N"], "about": "Plane-wave PAW DFT, with waves that fade out about a cutoff of 510 eV and end at 561, the one k-point (¼, ¼, ¼) and 0.01 eV of Gaussian smearing. The meta-GGA r²SCAN and the screened hybrid HSE06 each relaxed all the atoms, at a fixed lattice. Each cell is a periodic stack of 200 to 350 atoms or so, and a charge's images are corrected for in a model of layered dielectrics. Each charge has the lowest form that a search found near that site with the charge kept at the defect. Where a level lies outside the stack's gap, one of its charges is only metastable, and may lie several eV over a form that gives its carrier to the bands. A layer's band edges are calculated apart, in the same functional on a k-mesh, and lined up by the potential at its inner atoms. They are the bulk material's, and lack a thin layer's confinement, though a monolayer's are those of the lone sheet. A crystal's have r²SCAN's shift from spin–orbit coupling, which nothing else has, and a glass's lie in the tails of its bands. Against 10 measured levels of dangling bonds at Si and SiC under SiO₂, HSE06 was 0.58 eV off on average (28% of the gap). That failed our check, as it did no better between like cases than predicting no change. On Si its +1/0 levels were on average 0.31 eV too low (28%), and its 0/−1 levels 0.13 eV too high (12%). On SiC those of a C adatom over a second-layer C, which may not be the measured centre, were 2.01 eV too high (62%). On the hollow site, which was tried afterwards, its +1/0 level was 0.43 eV too low (13%), and its 0/−1 level 0.92 eV too high (28%). Against 46 measured levels of main-group defects in bulk crystals, placed in the middle of such stacks' channels, HSE06 gave a value for 43, and was 0.13 eV off on average (7% of the gap). That missed our marks, but beat predicting no change between like cases. Against 24 measured levels of transition metals placed likewise, HSE06 was 0.18 eV off on average (13% of the gap). That passed our check. Against 9 measured levels in insulators, which are less surely assigned, HSE06 gave a value for 7, and was 0.54 eV off on average (8% of the insulator's calculated gap), mostly too low. That missed our marks, but beat predicting no change between like cases. Against 36 measured valence offsets at insulators, HSE06 was 0.73 eV off on average (36% of their size), mostly too low. That missed our marks, but beat predicting no change between like cases. HSE06's isotropic hyperfine couplings were a median of 22% from 9 measured ones. That missed our marks, but beat predicting no change between like cases. On Al₂O₃ on Al₀.₂₅Ga₀.₇₅N(0001): The disorder of so small a cell leaves a built-in field of about 0.6 V/nm in the film, in HSE06, which shifts its levels with depth. The Al₂O₃ has partly ordered, following the crystal, with its O in five planes, so it is no true glass, though its band edges are taken as the glass's. No vacancy was annealed. An ionic glass can close up around an ionised one, so charge +2 may reach lower forms, which would raise its levels. In two bulk cells of amorphous IGZO, anneals gained 0.5 to 0.9 eV, though much of that may have been the glass's own ageing."}], "members": [{"member": "0%: a vacancy of O, 3.1 Å into the amorphous Al₂O₃ from interface 1, the Ga face, (0001), of GaN under Al₂O₃ (at O212, which was bonded to three Al), from the valence edge of GaN", "note": "In HSE06 these two charges are never the lowest together. A cell of twice the area moves HSE06's energy of charge +2 by +0.21 eV, so the values aren't converged to better than that. ", "HSE06": 2.44, "HISS": 3.01, "TASK": 2.17, "r²SCAN": 1.94}, {"member": "25%: a vacancy of O, 3.1 Å into the amorphous Al₂O₃ from interface 1, the Ga face, (0001), of Al₀.₂₅Ga₀.₇₅N under Al₂O₃ (at O212, which was bonded to three Al), from the valence edge of Al₀.₂₅Ga₀.₇₅N", "note": "In HSE06 these two charges are never the lowest together. A cell of twice the area moves HSE06's energy of charge +2 by +0.19 eV, so the values aren't converged to better than that.", "HSE06": 2.64, "HISS": 3.24, "TASK": 2.38, "r²SCAN": 2.13}], "agreement": {"margin": 0.05, "HISS against HSE06": {"on_each_member's_sign": {"agree": 2, "disagree": 0}, "on_each_pair's_order": {"agree": 1, "disagree": 0}, "mean_difference": 0.585, "mean_absolute_difference_as_percent_of_the_mean_size": 23.0, "mean_absolute_difference_in_changes_between_members_as_percent_of_their_mean_size": 15.0}, "TASK against HSE06": {"on_each_member's_sign": {"agree": 2, "disagree": 0}, "on_each_pair's_order": {"agree": 1, "disagree": 0}, "mean_difference": -0.265, "mean_absolute_difference_as_percent_of_the_mean_size": 10.4, "mean_absolute_difference_in_changes_between_members_as_percent_of_their_mean_size": 5.0}, "r²SCAN against HSE06": {"on_each_member's_sign": {"agree": 2, "disagree": 0}, "on_each_pair's_order": {"agree": 1, "disagree": 0}, "mean_difference": -0.505, "mean_absolute_difference_as_percent_of_the_mean_size": 19.9, "mean_absolute_difference_in_changes_between_members_as_percent_of_their_mean_size": 5.0}}}, {"quantity": "the formation energy of charge +2, in eV, with atoms exchanged with their elements and the Fermi level at the valence edge that each member names", "methods_and_checks": [{"for": ["0%: a vacancy of O, 3.1 Å into the amorphous Al₂O₃ from interface 1, the Ga face, (0001), of GaN under Al₂O₃ (at O212, which was bonded to three Al), from the valence edge of GaN"], "about": "Plane-wave PAW DFT, with waves that fade out about a cutoff of 510 eV and end at 561, the one k-point (¼, ¼, ¼) and 0.01 eV of Gaussian smearing. The meta-GGA r²SCAN and the screened hybrid HSE06 each relaxed all the atoms, at a fixed lattice. Each cell is a periodic stack of 200 to 350 atoms or so, and a charge's images are corrected for in a model of layered dielectrics. Each charge has the lowest form that a search found near that site with the charge kept at the defect. Where a level lies outside the stack's gap, one of its charges is only metastable, and may lie several eV over a form that gives its carrier to the bands. A layer's band edges are calculated apart, in the same functional on a k-mesh, and lined up by the potential at its inner atoms. They are the bulk material's, and lack a thin layer's confinement, though a monolayer's are those of the lone sheet. A crystal's have r²SCAN's shift from spin–orbit coupling, which nothing else has, and a glass's lie in the tails of its bands. Against 10 measured levels of dangling bonds at Si and SiC under SiO₂, HSE06 was 0.58 eV off on average (28% of the gap). That failed our check, as it did no better between like cases than predicting no change. On Si its +1/0 levels were on average 0.31 eV too low (28%), and its 0/−1 levels 0.13 eV too high (12%). On SiC those of a C adatom over a second-layer C, which may not be the measured centre, were 2.01 eV too high (62%). On the hollow site, which was tried afterwards, its +1/0 level was 0.43 eV too low (13%), and its 0/−1 level 0.92 eV too high (28%). Against 46 measured levels of main-group defects in bulk crystals, placed in the middle of such stacks' channels, HSE06 gave a value for 43, and was 0.13 eV off on average (7% of the gap). That missed our marks, but beat predicting no change between like cases. Against 24 measured levels of transition metals placed likewise, HSE06 was 0.18 eV off on average (13% of the gap). That passed our check. Against 9 measured levels in insulators, which are less surely assigned, HSE06 gave a value for 7, and was 0.54 eV off on average (8% of the insulator's calculated gap), mostly too low. That missed our marks, but beat predicting no change between like cases. Against 36 measured valence offsets at insulators, HSE06 was 0.73 eV off on average (36% of their size), mostly too low. That missed our marks, but beat predicting no change between like cases. HSE06's isotropic hyperfine couplings were a median of 22% from 9 measured ones. That missed our marks, but beat predicting no change between like cases. On Al₂O₃ on GaN(0001): The disorder of so small a cell leaves a built-in field of about 0.9 V/nm in the film, in HSE06, which shifts its levels with depth. The Al₂O₃ has partly ordered, following the crystal, with its O in five planes, so it is no true glass, though its band edges are taken as the glass's. No vacancy was annealed. An ionic glass can close up around an ionised one, so charge +2 may reach lower forms, which would raise its levels. In two bulk cells of amorphous IGZO, anneals gained 0.5 to 0.9 eV, though much of that may have been the glass's own ageing."}, {"for": ["25%: a vacancy of O, 3.1 Å into the amorphous Al₂O₃ from interface 1, the Ga face, (0001), of Al₀.₂₅Ga₀.₇₅N under Al₂O₃ (at O212, which was bonded to three Al), from the valence edge of Al₀.₂₅Ga₀.₇₅N"], "about": "Plane-wave PAW DFT, with waves that fade out about a cutoff of 510 eV and end at 561, the one k-point (¼, ¼, ¼) and 0.01 eV of Gaussian smearing. The meta-GGA r²SCAN and the screened hybrid HSE06 each relaxed all the atoms, at a fixed lattice. Each cell is a periodic stack of 200 to 350 atoms or so, and a charge's images are corrected for in a model of layered dielectrics. Each charge has the lowest form that a search found near that site with the charge kept at the defect. Where a level lies outside the stack's gap, one of its charges is only metastable, and may lie several eV over a form that gives its carrier to the bands. A layer's band edges are calculated apart, in the same functional on a k-mesh, and lined up by the potential at its inner atoms. They are the bulk material's, and lack a thin layer's confinement, though a monolayer's are those of the lone sheet. A crystal's have r²SCAN's shift from spin–orbit coupling, which nothing else has, and a glass's lie in the tails of its bands. Against 10 measured levels of dangling bonds at Si and SiC under SiO₂, HSE06 was 0.58 eV off on average (28% of the gap). That failed our check, as it did no better between like cases than predicting no change. On Si its +1/0 levels were on average 0.31 eV too low (28%), and its 0/−1 levels 0.13 eV too high (12%). On SiC those of a C adatom over a second-layer C, which may not be the measured centre, were 2.01 eV too high (62%). On the hollow site, which was tried afterwards, its +1/0 level was 0.43 eV too low (13%), and its 0/−1 level 0.92 eV too high (28%). Against 46 measured levels of main-group defects in bulk crystals, placed in the middle of such stacks' channels, HSE06 gave a value for 43, and was 0.13 eV off on average (7% of the gap). That missed our marks, but beat predicting no change between like cases. Against 24 measured levels of transition metals placed likewise, HSE06 was 0.18 eV off on average (13% of the gap). That passed our check. Against 9 measured levels in insulators, which are less surely assigned, HSE06 gave a value for 7, and was 0.54 eV off on average (8% of the insulator's calculated gap), mostly too low. That missed our marks, but beat predicting no change between like cases. Against 36 measured valence offsets at insulators, HSE06 was 0.73 eV off on average (36% of their size), mostly too low. That missed our marks, but beat predicting no change between like cases. HSE06's isotropic hyperfine couplings were a median of 22% from 9 measured ones. That missed our marks, but beat predicting no change between like cases. On Al₂O₃ on Al₀.₂₅Ga₀.₇₅N(0001): The disorder of so small a cell leaves a built-in field of about 0.6 V/nm in the film, in HSE06, which shifts its levels with depth. The Al₂O₃ has partly ordered, following the crystal, with its O in five planes, so it is no true glass, though its band edges are taken as the glass's. No vacancy was annealed. An ionic glass can close up around an ionised one, so charge +2 may reach lower forms, which would raise its levels. In two bulk cells of amorphous IGZO, anneals gained 0.5 to 0.9 eV, though much of that may have been the glass's own ageing."}], "members": [{"member": "0%: a vacancy of O, 3.1 Å into the amorphous Al₂O₃ from interface 1, the Ga face, (0001), of GaN under Al₂O₃ (at O212, which was bonded to three Al), from the valence edge of GaN", "note": "A cell of twice the area moves HSE06's energy of charge +2 by +0.21 eV, so the values aren't converged to better than that. ", "r²SCAN": 2.33}, {"member": "25%: a vacancy of O, 3.1 Å into the amorphous Al₂O₃ from interface 1, the Ga face, (0001), of Al₀.₂₅Ga₀.₇₅N under Al₂O₃ (at O212, which was bonded to three Al), from the valence edge of Al₀.₂₅Ga₀.₇₅N", "note": "A cell of twice the area moves HSE06's energy of charge +2 by +0.19 eV, so the values aren't converged to better than that.", "HSE06": 0.4, "HISS": -0.17, "r²SCAN": 1.8}]}, {"quantity": "the formation energy of charge +1, in eV, with atoms exchanged with their elements and the Fermi level at the valence edge that each member names", "methods_and_checks": [{"for": ["0%: a vacancy of O, 3.1 Å into the amorphous Al₂O₃ from interface 1, the Ga face, (0001), of GaN under Al₂O₃ (at O212, which was bonded to three Al), from the valence edge of GaN"], "about": "Plane-wave PAW DFT, with waves that fade out about a cutoff of 510 eV and end at 561, the one k-point (¼, ¼, ¼) and 0.01 eV of Gaussian smearing. The meta-GGA r²SCAN and the screened hybrid HSE06 each relaxed all the atoms, at a fixed lattice. Each cell is a periodic stack of 200 to 350 atoms or so, and a charge's images are corrected for in a model of layered dielectrics. Each charge has the lowest form that a search found near that site with the charge kept at the defect. Where a level lies outside the stack's gap, one of its charges is only metastable, and may lie several eV over a form that gives its carrier to the bands. A layer's band edges are calculated apart, in the same functional on a k-mesh, and lined up by the potential at its inner atoms. They are the bulk material's, and lack a thin layer's confinement, though a monolayer's are those of the lone sheet. A crystal's have r²SCAN's shift from spin–orbit coupling, which nothing else has, and a glass's lie in the tails of its bands. Against 10 measured levels of dangling bonds at Si and SiC under SiO₂, HSE06 was 0.58 eV off on average (28% of the gap). That failed our check, as it did no better between like cases than predicting no change. On Si its +1/0 levels were on average 0.31 eV too low (28%), and its 0/−1 levels 0.13 eV too high (12%). On SiC those of a C adatom over a second-layer C, which may not be the measured centre, were 2.01 eV too high (62%). On the hollow site, which was tried afterwards, its +1/0 level was 0.43 eV too low (13%), and its 0/−1 level 0.92 eV too high (28%). Against 46 measured levels of main-group defects in bulk crystals, placed in the middle of such stacks' channels, HSE06 gave a value for 43, and was 0.13 eV off on average (7% of the gap). That missed our marks, but beat predicting no change between like cases. Against 24 measured levels of transition metals placed likewise, HSE06 was 0.18 eV off on average (13% of the gap). That passed our check. Against 9 measured levels in insulators, which are less surely assigned, HSE06 gave a value for 7, and was 0.54 eV off on average (8% of the insulator's calculated gap), mostly too low. That missed our marks, but beat predicting no change between like cases. Against 36 measured valence offsets at insulators, HSE06 was 0.73 eV off on average (36% of their size), mostly too low. That missed our marks, but beat predicting no change between like cases. HSE06's isotropic hyperfine couplings were a median of 22% from 9 measured ones. That missed our marks, but beat predicting no change between like cases. On Al₂O₃ on GaN(0001): The disorder of so small a cell leaves a built-in field of about 0.9 V/nm in the film, in HSE06, which shifts its levels with depth. The Al₂O₃ has partly ordered, following the crystal, with its O in five planes, so it is no true glass, though its band edges are taken as the glass's. No vacancy was annealed. An ionic glass can close up around an ionised one, so charge +2 may reach lower forms, which would raise its levels. In two bulk cells of amorphous IGZO, anneals gained 0.5 to 0.9 eV, though much of that may have been the glass's own ageing."}, {"for": ["25%: a vacancy of O, 3.1 Å into the amorphous Al₂O₃ from interface 1, the Ga face, (0001), of Al₀.₂₅Ga₀.₇₅N under Al₂O₃ (at O212, which was bonded to three Al), from the valence edge of Al₀.₂₅Ga₀.₇₅N"], "about": "Plane-wave PAW DFT, with waves that fade out about a cutoff of 510 eV and end at 561, the one k-point (¼, ¼, ¼) and 0.01 eV of Gaussian smearing. The meta-GGA r²SCAN and the screened hybrid HSE06 each relaxed all the atoms, at a fixed lattice. Each cell is a periodic stack of 200 to 350 atoms or so, and a charge's images are corrected for in a model of layered dielectrics. Each charge has the lowest form that a search found near that site with the charge kept at the defect. Where a level lies outside the stack's gap, one of its charges is only metastable, and may lie several eV over a form that gives its carrier to the bands. A layer's band edges are calculated apart, in the same functional on a k-mesh, and lined up by the potential at its inner atoms. They are the bulk material's, and lack a thin layer's confinement, though a monolayer's are those of the lone sheet. A crystal's have r²SCAN's shift from spin–orbit coupling, which nothing else has, and a glass's lie in the tails of its bands. Against 10 measured levels of dangling bonds at Si and SiC under SiO₂, HSE06 was 0.58 eV off on average (28% of the gap). That failed our check, as it did no better between like cases than predicting no change. On Si its +1/0 levels were on average 0.31 eV too low (28%), and its 0/−1 levels 0.13 eV too high (12%). On SiC those of a C adatom over a second-layer C, which may not be the measured centre, were 2.01 eV too high (62%). On the hollow site, which was tried afterwards, its +1/0 level was 0.43 eV too low (13%), and its 0/−1 level 0.92 eV too high (28%). Against 46 measured levels of main-group defects in bulk crystals, placed in the middle of such stacks' channels, HSE06 gave a value for 43, and was 0.13 eV off on average (7% of the gap). That missed our marks, but beat predicting no change between like cases. Against 24 measured levels of transition metals placed likewise, HSE06 was 0.18 eV off on average (13% of the gap). That passed our check. Against 9 measured levels in insulators, which are less surely assigned, HSE06 gave a value for 7, and was 0.54 eV off on average (8% of the insulator's calculated gap), mostly too low. That missed our marks, but beat predicting no change between like cases. Against 36 measured valence offsets at insulators, HSE06 was 0.73 eV off on average (36% of their size), mostly too low. That missed our marks, but beat predicting no change between like cases. HSE06's isotropic hyperfine couplings were a median of 22% from 9 measured ones. That missed our marks, but beat predicting no change between like cases. On Al₂O₃ on Al₀.₂₅Ga₀.₇₅N(0001): The disorder of so small a cell leaves a built-in field of about 0.6 V/nm in the film, in HSE06, which shifts its levels with depth. The Al₂O₃ has partly ordered, following the crystal, with its O in five planes, so it is no true glass, though its band edges are taken as the glass's. No vacancy was annealed. An ionic glass can close up around an ionised one, so charge +2 may reach lower forms, which would raise its levels. In two bulk cells of amorphous IGZO, anneals gained 0.5 to 0.9 eV, though much of that may have been the glass's own ageing."}], "members": [{"member": "0%: a vacancy of O, 3.1 Å into the amorphous Al₂O₃ from interface 1, the Ga face, (0001), of GaN under Al₂O₃ (at O212, which was bonded to three Al), from the valence edge of GaN", "note": "A cell of twice the area moves HSE06's energy of charge +2 by +0.21 eV, so the values aren't converged to better than that. ", "HSE06": 3.7, "HISS": 3.62, "r²SCAN": 4.52}, {"member": "25%: a vacancy of O, 3.1 Å into the amorphous Al₂O₃ from interface 1, the Ga face, (0001), of Al₀.₂₅Ga₀.₇₅N under Al₂O₃ (at O212, which was bonded to three Al), from the valence edge of Al₀.₂₅Ga₀.₇₅N", "note": "A cell of twice the area moves HSE06's energy of charge +2 by +0.19 eV, so the values aren't converged to better than that.", "HSE06": 3.79, "HISS": 3.67, "r²SCAN": 4.6}], "agreement": {"margin": 0.05, "all methods": {"on_each_member's_sign": {"agree": 2, "disagree": 0}, "on_each_pair's_order": {"agree": 0, "disagree": 0, "too_close_to_tell": 1}}, "HISS against HSE06": {"on_each_member's_sign": {"agree": 2, "disagree": 0}, "on_each_pair's_order": {"agree": 0, "disagree": 0, "too_close_to_tell": 1}, "mean_difference": -0.1, "mean_absolute_difference_as_percent_of_the_mean_size": 2.7, "mean_absolute_difference_in_changes_between_members_as_percent_of_their_mean_size": 44.4}, "r²SCAN against HSE06": {"on_each_member's_sign": {"agree": 2, "disagree": 0}, "on_each_pair's_order": {"agree": 1, "disagree": 0}, "mean_difference": 0.815, "mean_absolute_difference_as_percent_of_the_mean_size": 21.8, "mean_absolute_difference_in_changes_between_members_as_percent_of_their_mean_size": 11.1}}}, {"quantity": "the formation energy of charge 0, in eV, with atoms exchanged with their elements", "methods_and_checks": [{"for": ["0%: a vacancy of O, 3.1 Å into the amorphous Al₂O₃ from interface 1, the Ga face, (0001), of GaN under Al₂O₃ (at O212, which was bonded to three Al), from the valence edge of GaN"], "about": "Plane-wave PAW DFT, with waves that fade out about a cutoff of 510 eV and end at 561, the one k-point (¼, ¼, ¼) and 0.01 eV of Gaussian smearing. The meta-GGA r²SCAN and the screened hybrid HSE06 each relaxed all the atoms, at a fixed lattice. Each cell is a periodic stack of 200 to 350 atoms or so, and a charge's images are corrected for in a model of layered dielectrics. Each charge has the lowest form that a search found near that site with the charge kept at the defect. Where a level lies outside the stack's gap, one of its charges is only metastable, and may lie several eV over a form that gives its carrier to the bands. A layer's band edges are calculated apart, in the same functional on a k-mesh, and lined up by the potential at its inner atoms. They are the bulk material's, and lack a thin layer's confinement, though a monolayer's are those of the lone sheet. A crystal's have r²SCAN's shift from spin–orbit coupling, which nothing else has, and a glass's lie in the tails of its bands. Against 10 measured levels of dangling bonds at Si and SiC under SiO₂, HSE06 was 0.58 eV off on average (28% of the gap). That failed our check, as it did no better between like cases than predicting no change. On Si its +1/0 levels were on average 0.31 eV too low (28%), and its 0/−1 levels 0.13 eV too high (12%). On SiC those of a C adatom over a second-layer C, which may not be the measured centre, were 2.01 eV too high (62%). On the hollow site, which was tried afterwards, its +1/0 level was 0.43 eV too low (13%), and its 0/−1 level 0.92 eV too high (28%). Against 46 measured levels of main-group defects in bulk crystals, placed in the middle of such stacks' channels, HSE06 gave a value for 43, and was 0.13 eV off on average (7% of the gap). That missed our marks, but beat predicting no change between like cases. Against 24 measured levels of transition metals placed likewise, HSE06 was 0.18 eV off on average (13% of the gap). That passed our check. Against 9 measured levels in insulators, which are less surely assigned, HSE06 gave a value for 7, and was 0.54 eV off on average (8% of the insulator's calculated gap), mostly too low. That missed our marks, but beat predicting no change between like cases. Against 36 measured valence offsets at insulators, HSE06 was 0.73 eV off on average (36% of their size), mostly too low. That missed our marks, but beat predicting no change between like cases. HSE06's isotropic hyperfine couplings were a median of 22% from 9 measured ones. That missed our marks, but beat predicting no change between like cases. On Al₂O₃ on GaN(0001): The disorder of so small a cell leaves a built-in field of about 0.9 V/nm in the film, in HSE06, which shifts its levels with depth. The Al₂O₃ has partly ordered, following the crystal, with its O in five planes, so it is no true glass, though its band edges are taken as the glass's. No vacancy was annealed. An ionic glass can close up around an ionised one, so charge +2 may reach lower forms, which would raise its levels. In two bulk cells of amorphous IGZO, anneals gained 0.5 to 0.9 eV, though much of that may have been the glass's own ageing."}, {"for": ["25%: a vacancy of O, 3.1 Å into the amorphous Al₂O₃ from interface 1, the Ga face, (0001), of Al₀.₂₅Ga₀.₇₅N under Al₂O₃ (at O212, which was bonded to three Al), from the valence edge of Al₀.₂₅Ga₀.₇₅N"], "about": "Plane-wave PAW DFT, with waves that fade out about a cutoff of 510 eV and end at 561, the one k-point (¼, ¼, ¼) and 0.01 eV of Gaussian smearing. The meta-GGA r²SCAN and the screened hybrid HSE06 each relaxed all the atoms, at a fixed lattice. Each cell is a periodic stack of 200 to 350 atoms or so, and a charge's images are corrected for in a model of layered dielectrics. Each charge has the lowest form that a search found near that site with the charge kept at the defect. Where a level lies outside the stack's gap, one of its charges is only metastable, and may lie several eV over a form that gives its carrier to the bands. A layer's band edges are calculated apart, in the same functional on a k-mesh, and lined up by the potential at its inner atoms. They are the bulk material's, and lack a thin layer's confinement, though a monolayer's are those of the lone sheet. A crystal's have r²SCAN's shift from spin–orbit coupling, which nothing else has, and a glass's lie in the tails of its bands. Against 10 measured levels of dangling bonds at Si and SiC under SiO₂, HSE06 was 0.58 eV off on average (28% of the gap). That failed our check, as it did no better between like cases than predicting no change. On Si its +1/0 levels were on average 0.31 eV too low (28%), and its 0/−1 levels 0.13 eV too high (12%). On SiC those of a C adatom over a second-layer C, which may not be the measured centre, were 2.01 eV too high (62%). On the hollow site, which was tried afterwards, its +1/0 level was 0.43 eV too low (13%), and its 0/−1 level 0.92 eV too high (28%). Against 46 measured levels of main-group defects in bulk crystals, placed in the middle of such stacks' channels, HSE06 gave a value for 43, and was 0.13 eV off on average (7% of the gap). That missed our marks, but beat predicting no change between like cases. Against 24 measured levels of transition metals placed likewise, HSE06 was 0.18 eV off on average (13% of the gap). That passed our check. Against 9 measured levels in insulators, which are less surely assigned, HSE06 gave a value for 7, and was 0.54 eV off on average (8% of the insulator's calculated gap), mostly too low. That missed our marks, but beat predicting no change between like cases. Against 36 measured valence offsets at insulators, HSE06 was 0.73 eV off on average (36% of their size), mostly too low. That missed our marks, but beat predicting no change between like cases. HSE06's isotropic hyperfine couplings were a median of 22% from 9 measured ones. That missed our marks, but beat predicting no change between like cases. On Al₂O₃ on Al₀.₂₅Ga₀.₇₅N(0001): The disorder of so small a cell leaves a built-in field of about 0.6 V/nm in the film, in HSE06, which shifts its levels with depth. The Al₂O₃ has partly ordered, following the crystal, with its O in five planes, so it is no true glass, though its band edges are taken as the glass's. No vacancy was annealed. An ionic glass can close up around an ionised one, so charge +2 may reach lower forms, which would raise its levels. In two bulk cells of amorphous IGZO, anneals gained 0.5 to 0.9 eV, though much of that may have been the glass's own ageing."}], "members": [{"member": "0%: a vacancy of O, 3.1 Å into the amorphous Al₂O₃ from interface 1, the Ga face, (0001), of GaN under Al₂O₃ (at O212, which was bonded to three Al), from the valence edge of GaN", "note": "A cell of twice the area moves HSE06's energy of charge +2 by +0.21 eV, so the values aren't converged to better than that. ", "HSE06": 6.13, "HISS": 6.63, "r²SCAN": 6.46}, {"member": "25%: a vacancy of O, 3.1 Å into the amorphous Al₂O₃ from interface 1, the Ga face, (0001), of Al₀.₂₅Ga₀.₇₅N under Al₂O₃ (at O212, which was bonded to three Al), from the valence edge of Al₀.₂₅Ga₀.₇₅N", "note": "A cell of twice the area moves HSE06's energy of charge +2 by +0.19 eV, so the values aren't converged to better than that.", "HSE06": 6.42, "HISS": 6.91, "r²SCAN": 6.73}], "agreement": {"margin": 0.05, "all methods": {"on_each_member's_sign": {"agree": 2, "disagree": 0}, "on_each_pair's_order": {"agree": 1, "disagree": 0}}, "HISS against HSE06": {"on_each_member's_sign": {"agree": 2, "disagree": 0}, "on_each_pair's_order": {"agree": 1, "disagree": 0}, "mean_difference": 0.495, "mean_absolute_difference_as_percent_of_the_mean_size": 7.9, "mean_absolute_difference_in_changes_between_members_as_percent_of_their_mean_size": 3.4}, "r²SCAN against HSE06": {"on_each_member's_sign": {"agree": 2, "disagree": 0}, "on_each_pair's_order": {"agree": 1, "disagree": 0}, "mean_difference": 0.32, "mean_absolute_difference_as_percent_of_the_mean_size": 5.1, "mean_absolute_difference_in_changes_between_members_as_percent_of_their_mean_size": 6.9}}}]}